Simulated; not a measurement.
{"material": "amorphous SiO₂/largely crystalline HfO₂ with an oxide layer of Ti, at 10.9×10¹⁴ cations/cm²", "family": "thinner and thicker dipole layers between amorphous silica and largely crystalline hafnia", "design": {"dopant": "Ti", "codopant": null, "share": 50, "cations": 12}, "added_cations_1e14_per_cm2": {"Ti": 10.88}, "method": "Learned potentials made this structure. NEP89 quenched the two films, and PET-MAD relaxed them, and then, with every mass set to 25 u, melted the middle of the stack at 5000 K, held it at 3200 K for 4.5 ps, cooled it to 1400 K in 9 ps and then to 100 K, and relaxed it. r²SCAN at 500 eV (PAW, Γ point, dipole correction) then relaxed it for up to 12 steps, towards 0.12 eV/Å. Atoms tagged 0 stayed where the potentials put them, and those tagged 2 moved as one body. The undoped stacks' and crystalline oxides' values were calculated beforehand in the DFT code, with the same PAW files. A threshold shift is the vacuum step of a blank, which is the same stack with a layer of HfO₂, less this stack's. The blank's layer has as many cations as this one. What HSE06 adds to the blank is taken from a blank with eight. No cell was tested for whether bonds still join the silica to the hafnia.", "check_against_measurements": "At this dose the method failed its check. With La, Al and Y, mean shifts from the blank were 0.37 V off, where predicting no shift gives 0.29, though the three came out in the measured order. From the stack with no layer, which wasn't the check's zero, they were 0.20 V off. The measured values were interpolated or scaled from other doses, and the other elements and quantities are unchecked at this one. Measured with Ti alone, in other stacks: about +0.25 V for 1 nm of its oxide (Maeng et al., Applied Physics Letters 96, 082905, 2010).", "limits": "There is no silicon channel, gate metal or fixed charge, and the layer was put at the interface by hand. The potentials have no explicit long-range electrostatics. PET-MAD's energies favour large dipoles more than r²SCAN's do, so it probably exaggerates differences between layers. The slab's free faces can set its gap. The melt's height is fixed by an assumed volume for each oxide, which the added thickness mostly repeats.", "note": "This is one small glass. Its step scatters from glass to glass by 0.6 to 1.2 V, depending on the layer, so only the mean of many is a prediction. A state's shares are as the DFT code divides it among the atoms, and another division would give other shares.", "zero_of_the_shifts": "The blank only adds HfO₂ to HfO₂, which should shift nothing, yet its vacuum step lies 0.41 ± 0.05 V from that of the stack with no layer, for an unknown cause. So the zero of these shifts is unsure by about that much, and those from the blank were mostly more negative than the measured ones. This layer's mean shift is negative from the blank and positive from the stack with no layer, so the calculation doesn't show which way it moves a threshold.", "threshold_shift_of_all_cells_V": {"mean": -0.198, "standard_error": 0.073, "cells": 126, "mean_from_the_stack_with_no_layer": 0.211}, "r2SCAN": {"vacuum_step_hafnia_less_silica_eV": -1.345, "slab_gap_eV": 2.97, "highest_filled_state_shares": {"O": 0.95, "Si": 0.02, "Hf": 0.0, "Ti": 0.02}, "lowest_empty_state_shares": {"O": 0.18, "Si": 0.0, "Hf": 0.02, "Ti": 0.79}, "threshold_shift_V": 0.601, "largest_force_left_eV_per_angstrom": 0.1, "dopants": {"Ti": {"effective_coordination_number": 4.37, "oxygen_bond_angstrom": 1.877, "share_of_its_oxygens_on_Si": 0.32, "share_of_its_oxygens_on_Hf": 0.49}}, "Si_O_Si_bridges": 41, "oxygens_on_one_Si": 13, "O_O_bonds": 0}, "structure_from_the_learned_potentials": {"cell_angstrom": [10.5, 10.5, 30.0], "elements": "O O O Si O Si O Si O O O Si Si O Si O Si O O Si O O O Si Si O O O Si Si O Si O Si O Si O Si O Si O O Si O Si O O O O Si O O O O O O O O O O Si O Si O Si O O O O O Si O Hf Hf O Hf O O O O O O Hf O Hf Hf O Hf O Hf O O O O O Hf Hf Hf O O Hf O Hf O O O O Hf Hf O O O Hf O O O Hf O O Hf O O O Hf O O O O O O Hf O Hf O O O Hf O O Hf O O Hf O Ti O O O O O O O Ti O O O O Ti Ti O O Ti O O Ti O Ti Ti O Ti O Ti O Ti O O O O Ti O", "tags": "111010011010001111101001000000111001010101100100101101010011110010001110222112122122121111221112111212121121212122121122212221212111212212121221111111111111111111111111111111111111", "positions_angstrom": [[2.488, 5.744, 9.884], [3.31, 3.666, 11.356], [4.406, 0.538, 9.816], [3.048, 6.274, 8.467], [7.267, 5.556, 12.165], [3.704, 4.766, 6.002], [3.866, 1.414, 7.512], [4.176, 0.509, 11.432], [9.2, 7.47, 11.372], [5.513, 8.206, 5.387], [1.722, 5.394, 12.479], [8.765, 9.824, 6.32], [5.03, 0.634, 8.329], [2.208, 0.648, 5.564], [10.259, 9.146, 13.91], [4.658, 1.739, 12.339], [5.649, 7.186, 9.025], [9.723, 9.584, 9.685], [8.853, 1.811, 9.713], [8.962, 6.721, 6.511], [3.68, 2.999, 16.096], [8.94, 5.704, 7.791], [10.147, 10.12, 5.476], [1.727, 9.434, 11.689], [7.987, 1.631, 8.307], [7.657, 6.452, 5.541], [0.04, 3.918, 8.948], [5.44, 9.821, 7.438], [5.764, 9.775, 5.831], [8.961, 4.293, 8.588], [5.109, 9.822, 11.917], [6.283, 8.825, 11.535], [0.825, 1.239, 9.347], [3.611, 1.467, 5.912], [2.461, 5.691, 5.399], [4.697, 3.322, 12.146], [8.666, 0.412, 7.51], [7.662, 8.701, 14.957], [1.766, 6.825, 7.646], [0.679, 10.134, 9.11], [6.324, 6.992, 7.585], [8.139, 4.469, 9.953], [2.884, 5.231, 11.346], [6.371, 1.542, 8.38], [6.106, 6.777, 5.979], [2.628, 0.256, 11.878], [8.414, 3.063, 7.658], [5.112, 5.533, 5.576], [1.648, 9.257, 10.087], [1.471, 6.856, 6.037], [6.211, 8.355, 9.974], [0.023, 9.695, 12.232], [4.819, 0.511, 5.236], [2.133, 8.215, 12.58], [8.879, 8.308, 6.916], [5.906, 5.789, 9.786], [3.632, 4.993, 7.623], [3.628, 3.132, 5.59], [8.729, 9.644, 14.124], [7.234, 5.964, 19.147], [9.212, 9.053, 11.12], [7.75, 9.595, 11.55], [1.202, 9.896, 5.982], [1.726, 8.403, 5.502], [6.816, 4.88, 10.768], [1.096, 9.805, 7.586], [4.09, 7.516, 8.666], [7.354, 10.024, 5.503], [8.256, 8.853, 16.481], [0.197, 2.795, 11.435], [10.384, 2.473, 9.882], [10.402, 6.494, 5.769], [4.164, 9.409, 24.33], [9.421, 9.404, 24.343], [5.31, 0.656, 24.764], [3.087, 9.389, 20.591], [1.76, 4.144, 21.094], [0.384, 2.404, 22.946], [9.602, 7.674, 20.408], [5.636, 5.908, 22.946], [5.307, 4.159, 24.76], [4.276, 4.116, 20.892], [4.16, 5.906, 24.33], [8.166, 2.404, 22.76], [5.775, 7.672, 19.558], [1.502, 0.656, 23.228], [1.887, 5.984, 19.217], [3.259, 5.914, 20.693], [9.106, 2.272, 13.76], [5.779, 4.061, 19.437], [0.387, 9.406, 22.947], [8.162, 5.908, 22.759], [1.905, 2.447, 19.093], [7.876, 7.235, 14.314], [6.99, 4.089, 21.082], [1.496, 7.655, 23.224], [5.745, 0.683, 19.466], [3.204, 2.386, 20.642], [7.142, 7.639, 21.11], [2.87, 0.661, 24.703], [0.544, 0.805, 19.36], [0.064, 7.65, 24.758], [10.226, 5.662, 16.644], [5.306, 7.656, 24.761], [7.119, 2.298, 19.167], [7.036, 0.637, 21.114], [8.125, 0.656, 24.721], [1.788, 2.619, 16.412], [4.161, 2.406, 24.332], [8.681, 1.146, 16.579], [2.909, 5.903, 22.741], [9.449, 4.434, 20.76], [1.498, 4.154, 23.225], [2.915, 9.417, 22.743], [0.802, 9.596, 15.044], [5.642, 9.409, 22.951], [8.429, 2.473, 20.66], [9.517, 10.011, 18.731], [2.867, 4.157, 24.699], [9.418, 2.402, 24.342], [0.382, 5.903, 22.942], [9.606, 0.684, 20.929], [8.121, 7.657, 24.716], [6.752, 4.157, 23.242], [0.063, 4.153, 24.76], [1.748, 7.706, 21.024], [2.914, 2.404, 22.742], [4.21, 6.024, 11.837], [2.867, 7.658, 24.693], [9.895, 2.507, 19.198], [8.518, 9.48, 20.674], [5.958, 4.31, 17.337], [9.416, 5.902, 24.341], [6.094, 0.205, 17.362], [8.12, 4.155, 24.716], [8.17, 9.414, 22.76], [0.581, 4.175, 19.431], [0.068, 0.653, 24.763], [4.298, 7.72, 20.964], [6.756, 0.657, 23.245], [1.124, 5.982, 15.275], [5.641, 2.406, 22.952], [6.751, 7.657, 23.242], [1.765, 0.638, 21.024], [0.714, 7.449, 19.269], [5.8, 5.677, 15.256], [1.204, 0.762, 17.199], [3.581, 6.826, 14.264], [4.622, 2.372, 19.12], [9.244, 3.954, 16.012], [1.147, 2.811, 14.58], [4.267, 0.599, 20.883], [5.07, 6.314, 13.426], [5.767, 7.661, 17.411], [0.974, 4.162, 17.363], [7.135, 9.426, 19.211], [4.824, 4.134, 13.568], [1.505, 9.429, 16.807], [5.118, 9.28, 16.72], [0.64, 7.781, 17.368], [5.954, 3.582, 11.161], [8.762, 6.433, 12.907], [9.985, 5.872, 18.765], [3.275, 9.348, 16.49], [10.476, 3.292, 13.204], [6.028, 7.708, 12.658], [1.776, 6.71, 13.762], [8.384, 2.538, 15.418], [1.638, 9.353, 19.037], [5.228, 3.802, 15.523], [8.294, 6.239, 16.642], [8.103, 10.263, 17.545], [4.553, 9.369, 19.029], [6.614, 6.012, 16.914], [6.556, 2.684, 15.226], [6.093, 9.125, 15.134], [9.679, 4.943, 13.281], [4.738, 5.914, 19.259], [8.485, 6.033, 20.507], [10.369, 7.551, 13.722]]}, "structure_after_r2SCAN": {"cell_angstrom": [10.5, 10.5, 30.0], "elements": "O O O Si O Si O Si O O O Si Si O Si O Si O O Si O O O Si Si O O O Si Si O Si O Si O Si O Si O Si O O Si O Si O O O O Si O O O O O O O O O O Si O Si O Si O O O O O Si O Hf Hf O Hf O O O O O O Hf O Hf Hf O Hf O Hf O O O O O Hf Hf Hf O O Hf O Hf O O O O Hf Hf O O O Hf O O O Hf O O Hf O O O Hf O O O O O O Hf O Hf O O O Hf O O Hf O O Hf O Ti O O O O O O O Ti O O O O Ti Ti O O Ti O O Ti O Ti Ti O Ti O Ti O Ti O O O O Ti O", "tags": "111010011010001111101001000000111001010101100100101101010011110010001110222112122122121111221112111212121121212122121122212221212111212212121221111111111111111111111111111111111111", "positions_angstrom": [[2.489, 5.736, 9.877], [3.426, 3.643, 11.276], [4.432, 0.514, 9.821], [3.048, 6.274, 8.467], [7.322, 5.533, 12.168], [3.704, 4.766, 6.002], [3.866, 1.414, 7.512], [4.278, 0.487, 11.441], [9.347, 7.429, 11.293], [5.513, 8.206, 5.387], [1.836, 5.305, 12.459], [8.765, 9.824, 6.32], [5.03, 0.634, 8.329], [2.208, 0.648, 5.564], [10.493, 9.088, 13.82], [4.74, 1.733, 12.33], [5.66, 7.202, 9.02], [9.821, 9.586, 9.659], [8.889, 1.812, 9.704], [8.962, 6.721, 6.511], [4.001, 2.984, 15.986], [8.94, 5.704, 7.791], [10.147, 10.12, 5.476], [1.875, 9.386, 11.606], [7.987, 1.631, 8.307], [7.657, 6.452, 5.541], [0.04, 3.918, 8.948], [5.44, 9.821, 7.438], [5.764, 9.775, 5.831], [8.961, 4.293, 8.588], [5.27, 9.853, 11.921], [6.403, 8.834, 11.482], [0.879, 1.259, 9.308], [3.611, 1.467, 5.912], [2.461, 5.691, 5.399], [4.804, 3.3, 12.073], [8.666, 0.412, 7.51], [7.916, 8.705, 14.826], [1.766, 6.825, 7.646], [0.755, 10.16, 9.096], [6.324, 6.992, 7.585], [8.211, 4.495, 9.977], [2.975, 5.196, 11.299], [6.371, 1.542, 8.38], [6.106, 6.777, 5.979], [2.743, 0.203, 11.908], [8.414, 3.063, 7.658], [5.112, 5.533, 5.576], [1.785, 9.291, 10.008], [1.471, 6.856, 6.037], [6.25, 8.4, 9.92], [0.2, 9.623, 12.148], [4.819, 0.511, 5.236], [2.31, 8.12, 12.41], [8.879, 8.308, 6.916], [5.973, 5.819, 9.785], [3.632, 4.993, 7.623], [3.628, 3.132, 5.59], [8.982, 9.64, 14.005], [7.624, 5.963, 18.95], [9.344, 9.015, 11.076], [7.887, 9.555, 11.505], [1.202, 9.896, 5.982], [1.726, 8.403, 5.502], [6.871, 4.89, 10.754], [1.096, 9.805, 7.586], [4.09, 7.516, 8.666], [7.354, 10.024, 5.503], [8.568, 8.789, 16.328], [0.352, 2.807, 11.364], [10.426, 2.476, 9.844], [10.402, 6.494, 5.769], [4.628, 9.421, 24.116], [9.885, 9.416, 24.128], [5.775, 0.668, 24.55], [3.514, 9.402, 20.376], [2.208, 4.146, 20.875], [0.848, 2.416, 22.731], [10.026, 7.681, 20.216], [6.1, 5.92, 22.73], [5.771, 4.17, 24.545], [4.71, 4.13, 20.685], [4.624, 5.917, 24.115], [8.631, 2.416, 22.545], [6.188, 7.674, 19.364], [1.966, 0.668, 23.013], [2.268, 5.984, 18.998], [3.669, 5.92, 20.464], [9.439, 2.191, 13.643], [6.194, 4.066, 19.243], [0.851, 9.418, 22.732], [8.626, 5.919, 22.544], [2.313, 2.445, 18.863], [8.049, 7.239, 14.182], [7.44, 4.109, 20.865], [1.96, 7.666, 23.009], [6.158, 0.702, 19.268], [3.624, 2.394, 20.419], [7.578, 7.644, 20.897], [3.334, 0.672, 24.488], [0.947, 0.802, 19.171], [0.528, 7.662, 24.543], [10.498, 5.602, 16.497], [5.77, 7.668, 24.546], [7.532, 2.309, 18.962], [7.483, 0.646, 20.894], [8.589, 0.668, 24.506], [2.112, 2.602, 16.262], [4.625, 2.417, 24.117], [9.032, 1.081, 16.372], [3.374, 5.914, 22.526], [9.888, 4.422, 20.58], [1.962, 4.166, 23.01], [3.379, 9.429, 22.528], [1.093, 9.551, 14.89], [6.106, 9.421, 22.736], [8.85, 2.467, 20.45], [9.904, 10.002, 18.539], [3.331, 4.169, 24.484], [9.882, 2.413, 24.127], [0.846, 5.915, 22.727], [10.047, 0.672, 20.736], [8.585, 7.668, 24.501], [7.216, 4.168, 23.027], [0.528, 4.165, 24.545], [2.183, 7.712, 20.809], [3.378, 2.416, 22.527], [4.291, 6.011, 11.765], [3.332, 7.67, 24.478], [10.303, 2.5, 19.005], [8.936, 9.482, 20.467], [6.313, 4.276, 17.145], [9.88, 5.914, 24.126], [6.47, 0.217, 17.194], [8.584, 4.167, 24.501], [8.634, 9.426, 22.545], [0.984, 4.172, 19.245], [0.532, 0.665, 24.548], [4.725, 7.725, 20.754], [7.22, 0.669, 23.03], [1.404, 5.943, 15.177], [6.105, 2.418, 22.737], [7.215, 7.669, 23.028], [2.207, 0.654, 20.808], [1.11, 7.461, 19.082], [6.047, 5.647, 15.1], [1.529, 0.746, 17.016], [3.788, 6.832, 14.21], [5.033, 2.381, 18.919], [9.543, 3.88, 15.868], [1.483, 2.842, 14.436], [4.702, 0.604, 20.682], [5.232, 6.283, 13.321], [6.106, 7.671, 17.224], [1.278, 4.135, 17.186], [7.522, 9.414, 19.023], [4.971, 4.136, 13.468], [1.838, 9.417, 16.647], [5.439, 9.301, 16.595], [0.978, 7.791, 17.213], [6.045, 3.552, 11.078], [8.905, 6.386, 12.81], [10.329, 5.864, 18.604], [3.605, 9.36, 16.327], [10.742, 3.316, 13.125], [6.162, 7.692, 12.567], [1.999, 6.686, 13.673], [8.668, 2.482, 15.255], [2.039, 9.358, 18.839], [5.53, 3.764, 15.367], [8.582, 6.185, 16.443], [8.471, 10.221, 17.37], [4.945, 9.375, 18.82], [6.895, 5.996, 16.718], [6.838, 2.642, 15.001], [6.37, 9.177, 14.992], [9.811, 4.91, 13.224], [5.136, 5.919, 19.03], [8.911, 6.018, 20.28], [10.563, 7.492, 13.662]]}, "run_times": ["melt and quench of 2 cells with the learned potential PET-MAD, 64 runs (180 atoms): 2,387 to 5,662 s each on 4 vCPUs (AMD EPYC, Intel Xeon).", "r²SCAN relaxation, 128 runs (180 atoms): 97 to 650 s each on 16 vCPUs (AMD EPYC, Intel Xeon).", "HSE06 single point, 4 runs (180 atoms): 464 to 600 s each on 16 vCPUs (AMD EPYC)."]}